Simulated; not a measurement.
{"formula": "Li2Ti6O13", "space_group": "C2/m", "property": "point defect", "of": {"defect": "Mg on Li's site"}, "method": {"name": "r²SCAN supercell at one k-point, searched from several starting structures in PBEsol, corrected for its size, and set against HSE06's band edges", "program": "VASP 6.6.1, with our DFT code for the band edges and the permittivity, and pydefect 0.10.1 for the correction"}, "notes": ["Charges from +1 to −1 were calculated, in a supercell of 63 atoms whose images lie 9.5 Å apart. There, at one mean-value k-point, away from Γ, VASP relaxed ten defect structures with PBEsol, and then, with r²SCAN, the best at each charge that the defect held. A relaxation stops, often at its first step in the second functional, once it is predicted to gain under 4 meV more in the first or 8 meV in the second, and that gain is counted. One that runs out of steps may have up to 50 meV left. The size correction (after Kumagai and Oba) uses a static permittivity of 15 to 43 by axis.", "Only the nearest neighbours are listed, so longer bonds may be left out. In such a compound of Ti, HSE06's gap may be too wide as well as too narrow, and the levels' depths err with it. The edges' error also passes into the formation energies of charged states, and of those with a shallow or localised carrier.", "The remaining notes are on the crystal's structure and ground state.", "In a wide-gap oxide of Ti, V, Nb, Ta, Mo or W, the gap in r²SCAN is typically 0 to 15% below the measured edge of absorption, by our tests."], "caution": "Some of these results are doubtful; see the notes after them.", "structure": {"cell": {"a": 15.377, "b": 3.743, "c": 9.163, "beta": 99.5}, "sites": [["Li", "4i", 0.049, 0, 0.7527], ["Ti", "4i", 0.115, 0, 0.0939], ["Ti", "4i", 0.167, 0, 0.4354], ["Ti", "4i", 0.2295, 0, 0.7711], ["O", "2a", 0, 0, 0], ["O", "4i", 0.0736, 0, 0.2879], ["O", "4i", 0.1292, 0, 0.6129], ["O", "4i", 0.1584, 0, 0.9049], ["O", "4i", 0.2389, 0, 0.2432], ["O", "4i", 0.2958, 0, 0.5725], ["O", "4i", 0.3531, 0, 0.8878]], "relaxed_in": "r²SCAN", "starting_structure": "a measured one from the Crystallography Open Database"}, "values": {"host_band_gap_eV": 4.63, "stable_charges": [1], "further_charges_may_be_stable": true, "transition_levels": [], "formation_energy_with_fermi_level_at_valence_band_top_eV": {"+1": -3.07}, "formation_energy_with_fermi_level_in_mid_gap_eV": -0.76, "growth_for_these_energies": {"favours_the_defect": "most", "chemical_potentials_from_elements_at_0_K_eV": {"Mg": -2.56, "Li": -1.78}, "in_equilibrium_with": ["the phases into which the crystal would decompose, in its place", "solid TiO₂ from the Materials Project", "solid Li₂TiO₃ from the Materials Project", "solid Li₅Ti₇O₁₆ (structure by analogy)", "solid MgTi₂O₅ from the Materials Project"]}}, "ground_state": {"method": "r²SCAN", "program": "our DFT code", "energy_above_hull_meV_per_atom": 27, "magnetic_order": "none"}, "notes_on_the_results": {"notes": ["Aligned by the mean electrostatic potential, HSE06's valence-band top lies 0.66 eV below r²SCAN's, and its conduction-band bottom 0.57 eV above r²SCAN's, whose gap is 3.41 eV with the supercell's settings. Unless it is said below, a deep level stays put while those edges move, so its depth changes by that edge's shift.", "It isn't known whether the defect can turn negative.", "At a charge of +1, it has 4 O at 1.89 to 2.12 Å, where Li had 3 O at 1.86 to 2.00 Å. At a charge of 0 the defect has the localised electron. 51% of its orbital is on one Ti, with 24% on another Ti nearby. The first Ti's 6 bonds to O, of 1.89 to 2.11 Å, lengthen by between 0.01 and 0.08 Å.", "These energies put the crystal 27 meV per atom above its competing phases of other formulas, which is within the functional's error, so it is taken as level with them, which narrows the chemical potentials' range or fixes them.", "The following capture's numbers are only for information, and aren't settled, since the energy of one of its two charges isn't. At a charge of 0 the defect can capture a hole from the valence-band top, which frees 4.10 eV. The atoms then move, by 0.8 amu^½ Å in mass-weighted distance, and give 0.54 eV to phonons, so the emission peaks at 3.56 eV. Of that relaxation, 0.32 eV is the correction for the cell's size, mostly for the ions' polarisation beyond it. The motion and its forces are only those within the cell. By the forces that set off that motion, the phonons' mean energy is 86 meV, and so the Huang–Rhys factor is 6.2. That makes the band 0.51 eV wide at half its height in the cold, and 0.52 eV at 300 K. The two states' parabolas cross 5.9 eV up, which is the classical barrier to capture without light. Any error in HSE06's gap passes into these energies.", "At a charge of −1 the extra electrons spread widely from each of the search's usual starting structures that settled in PBEsol, whose conduction band lies too low. So four distorted starting structures were relaxed again at a k-point where that band lies 0.06 eV higher. None gave a settled structure with those electrons localised in the gap. A DX centre isn't ruled out.", "An electron traps itself beside it by 0.53 eV, and in the perfect crystal by 0.43 eV, so the defect hardly binds it, and the energy and levels at a charge of 0 aren't counted.", "These numbers aren't settled, and are only for information. With the Fermi level at the valence-band top, the formation energy came out at 1.03 eV at a charge of 0. A localised carrier's energy is from an orbital of the distorted cell without it, and moves with its band edge from r²SCAN to HSE06. Counted from the valence-band top, the runs put the level (+1/0) at 4.10 eV.", "O₂ is taken as no richer than at 1000 K and 1 bar, and all else is at 0 K. With the Fermi level less than 3.07 eV above the valence-band top its energy is below zero, so it would form until it had pushed the Fermi level back."], "on_the_method": {"known_error": "Twenty donors' levels were 0.15 eV from measured ones on average, but the seven deeper than 0.1 eV were 0.4 off and the worst 1.4; formation energies were 0.5 eV off for Schottky and Frenkel pairs, nearly all in halides, and a like calculation of neutral oxygen vacancies was 0.8 eV off."}}, "run_times": {"this_property": ["Our DFT code, r²SCAN single point (21 atoms, 36 k-points): 12 s on 4 vCPUs (Intel Xeon).", "Our DFT code, HSE06 single point with band energies (21 atoms, 25 k-points, bands at 5 k-points): 92 s on 16 vCPUs (Intel Xeon).", "Our DFT code, r²SCAN single point with band energies (21 atoms, 80 k-points, bands at 4 k-points): 22 s on 4 vCPUs (Intel Xeon).", "Our DFT code, r²SCAN DFPT Γ-point phonons, permittivity and Born charges with their ground state (21 atoms, 36 k-points, further k-points of its own for the field's response): 48 s on 16 vCPUs (AMD EPYC).", "pydefect, finite-size charge corrections, 16 runs: 2 to 4 s each on 4 vCPUs, summing to 41 s.", "Its runs, timed or not, include those on the perfect crystal, and any on an element, but not those behind its hull of competing phases."]}}